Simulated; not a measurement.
{"formula": "V2RuB2", "space_group": "P4/mbm", "property": "electric field gradients and quadrupole couplings", "method": {"name": "r²SCAN", "program": "dft", "known_error": "In our tests on 74 crystals, none a known magnet or with a U, 83 quadrupole couplings lay typically 10% from the measured ones, but small ones can be far off, and in four salts with nearly degenerate d orbitals Fe's Mössbauer splittings were mostly 1.6 to 3 times too large."}, "notes": ["The gradients are for atoms at rest. Vzz is the tensor's principal value of largest size. A coupling is the size of eQVzz/h, for the isotope's tabulated quadrupole moment Q (Stone, IAEA, INDC(NDS)-0833, 2021).", "The gradients are those of the magnetic state, whose order, uneven filling of the orbitals or slight distortion can give a site a gradient or an asymmetry that the structure's symmetry forbids. Where it makes a site's atoms differ, the largest is given. An NQR line leaves out the hyperfine field of that order, which would split it."], "caution": "Some of these results are doubtful; see the notes after them.", "values": {"sites": {"V": {"Vzz_1e21_V_per_m2": 1.62, "asymmetry": 0.21, "isotope": "51V", "quadrupole_coupling_size_MHz": 2.03, "highest_NQR_line_MHz": 0.434}, "Ru": {"Vzz_1e21_V_per_m2": 10.6, "asymmetry": 0.0, "isotope": "101Ru", "quadrupole_coupling_size_MHz": 118, "highest_NQR_line_MHz": 35.4}, "B": {"Vzz_1e21_V_per_m2": 0.13, "asymmetry": 0.09, "Vzz_axis": "at right angles to c (towards a neighbouring B)", "isotope": "11B", "quadrupole_coupling_size_MHz": 0.126, "highest_NQR_line_MHz": 0.063}}}, "structure": {"cell": {"a": 5.736, "c": 3.02}, "sites": [["V", "4g", 0.1722, 0.6722, 0], ["Ru", "2b", 0, 0, 0.5], ["B", "4h", 0.3882, 0.8882, 0.5]], "relaxed_in": "r²SCAN", "starting_structure": "a calculated one from the Alexandria database"}, "ground_state": {"method": "r²SCAN", "program": "dft", "energy_above_hull_meV_per_atom": 61, "magnetic_order": "ferromagnetic", "kind_of_order_is_decided_in_this_method": false}, "notes_on_the_results": {"notes": ["Among the atoms of B, Vzz lies along 2 different directions.", "By Löwdin's projections, B's p orbital along the axis of Vzz holds 0.88 electrons, and the two across it 0.94 each on average. These counts move charge from anions to cations, so they compare only between sites with like neighbours, and to about 0.03 electron. In our tests an imbalance of under 0.2 electron followed the gradient poorly.", "At V and Ru, a coarser mesh of k-points may change the gradient by up to a quarter, or by 0.04 × 10²¹ V/m² where it is small.", "The remaining notes are on the crystal's structure and ground state.", "The magnetic order is undecided, since the lowest states are too close to rank with confidence. DFT often gives a metal weak moments that the real one lacks, so this one's may not be real."]}, "run_times": {"this_property": ["r²SCAN single point with electric field gradients, 2 runs (10 atoms, spin-polarised): 39 s (1,792 k-points) and 59 s (3,724 k-points) on 16 vCPUs (Intel Xeon).", "r²SCAN single point (10 atoms, 882 k-points, spin-polarised): 97 s on 4 vCPUs (Intel Xeon).", "Together these used 33 vCPU-minutes."]}}